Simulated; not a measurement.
{"formula": "BaNiRu2O8", "space_group": "C2/m", "property": "altermagnetism and spin splitting", "method": {"name": "r²SCAN+U (U = 2.4 eV on Ni)", "program": "dft", "known_error": "Its classing of a given order agreed with a second analysis for all 137 antiferromagnets in our tests, so it is as sure as the calculated order and structure."}, "notes": ["In the calculated order, spins are opposed in all of the Ni–Ru pairs at 3.44 Å and in none of the Ru–Ru pairs at 3.84 Å. The real crystal's pattern can be another.", "The remaining notes are on the crystal's structure and ground state.", "r²SCAN+U can choose the wrong magnetic order, or give one to a crystal that really has none."], "caution": "The crystal's structure or ground state is in some doubt; see the notes after the results.", "structure": {"cell": {"a": 8.417, "b": 5.719, "c": 7.724, "beta": 95.92}, "sites": [["Ba", "2a", 0, 0, 0], ["Ni", "2c", 0, 0, 0.5], ["Ru", "4i", 0.3833, 0, 0.7008], ["O", "4i", 0.2362, 0, 0.5238], ["O", "4i", 0.3117, 0, 0.9087], ["O", "8j", -0.0007, 0.2408, 0.3038]], "relaxed_in": "r²SCAN+U (U = 2.4 eV on Ni)", "starting_structure": "a calculated one from the Alexandria database"}, "values": {"is_altermagnet": false, "largest_spin_moment_within_a_sphere_μB": 1.58}, "ground_state": {"method": "r²SCAN+U", "program": "dft", "energy_above_hull_meV_per_atom": 88, "magnetic_order": "antiferromagnetic"}, "notes_on_the_results": {"notes": ["It isn't an altermagnet, since a translation takes one spin's atoms to the other's, which makes the two spins' bands the same at every k-point. None of the orders that were searched is one.", "The remaining notes are on the crystal's structure and ground state.", "The crystal has moments on Ru, which has no U, and in our tests on such compounds the gap in r²SCAN+U was typically a third of HSE06's.", "The ground state leaves out spin–orbit coupling, which is strong on Ru, and can change or remove the moments, and with them the order and any gap."]}}